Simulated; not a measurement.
{"formula": "LaRh2Bi2", "space_group": "P2_1/m", "property": "surface energy and work function", "of": {"face": "(0 0 1)", "terminations": ["half a plane of La, with Bi at 1.22 Å beneath it as cut", "half a plane of La, with Rh at 1.42 Å beneath it as cut"]}, "method": {"name": "r²SCAN on a slab", "program": "dft", "known_error": "In our r²SCAN tests, work functions were 0.2 eV too low on average and up to 0.7 (37 faces of 16 crystals), and five elements' mean surface energies within 21% of measurement; compounds' are untested."}, "notes": ["The surface stress is rough: in our test on one face of a metal, it went from 0.8 to 1.9 N/m with the mesh and the thickness.", "The cut leaves half of one plane on each side, and a face that ends in a whole plane can have very different values.", "The cut breaks 17.2 La–Bi (3.58 to 3.66 Å), 17.2 La–Rh (2.96 to 3.84 Å) and 4.3 Rh–Bi (2.65 Å) bonds per nm², for the two new faces together.", "The slab's two sides differ, so its energy and stress are their means, and any pair of numbers is in the order of the terminations.", "The slab is bare and stoichiometric. A learned potential (PET-OMat) chose its cut and starting positions, from which r²SCAN relaxed it, with its middle held. A reconstruction may have been missed, and no other thickness was tried.", "The values leave out spin–orbit coupling."], "caution": "Some of these results are doubtful; see the notes after them.", "values": {"mean_surface_energy_J_per_m2": 1.02, "work_function_eV": [2.53, 2.12], "mean_tensile_surface_stress_averaged_over_directions_N_per_m": 0.4, "outer_atoms_move_out_from_slab_middle_A": [{"La": -0.5}, {"La": 0.03}]}, "structure": {"cell": {"a": 4.846, "b": 4.793, "c": 10.235, "beta": 92.8}, "sites": [["La", "2e", 0.2209, 0.25, 0.2381], ["Rh", "2e", 0.2602, 0.25, 0.6226], ["Rh", "2e", 0.8249, 0.25, 0.0089], ["Bi", "2e", 0.3029, 0.25, 0.8813], ["Bi", "2e", 0.7491, 0.25, 0.5005]], "relaxed_in": "r²SCAN", "starting_structure": "a calculated one from the Alexandria database", "slab": {"atoms": 40, "thickness_A": 20.4, "surface_cell": {"a": 6.82, "b": 6.82, "gamma": 89.4}}}, "ground_state": {"method": "r²SCAN", "program": "dft", "energy_above_hull_meV_per_atom": 13, "magnetic_order": "none"}, "notes_on_the_results": {"notes": ["Relaxing forms new La–Rh bonds of 2.43 Å in place of severed ones.", "It moves La atoms by up to 2.3 Å, so the values are of a face that has rearranged, and may no longer end as it was cut.", "Another cut of this face gives 0.96 J/m², as the mean of its two sides.", "The remaining notes are on the crystal's structure and ground state.", "Learned potentials relaxed some other structures of this formula and put them higher, and DFT didn't calculate them, so one may still be lower."]}, "run_times": {"this_property": ["The learned potential PET-OMat, first guess at the structure, which DFT may not use (10 atoms): 11 s on 4 vCPUs (AMD EPYC).", "The learned potential PET-OMat, screening and relaxations of candidate slabs, 3 runs (at most 112 atoms): from 46 s (1 face) to 6.7 min (14 faces) on 16 vCPUs, summing to 8.7 min.", "r²SCAN relaxation in a fixed cell, 4 runs (cell with vacuum): from 55 s (30 atoms, 32 k-points, 6 steps) to 3.0 min (40 atoms, 36 k-points, 11 steps) on 16 vCPUs, summing to 6.3 min.", "r²SCAN single point, 8 runs: from 22 s (10 atoms, 1,008 k-points) to 95 s (20 atoms, 144 k-points, cell with vacuum) on 16 vCPUs, summing to 7.5 min.", "Together these used 6.0 vCPU-hours.", "These runs were for 4 cuts of its faces together."]}}